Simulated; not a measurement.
{"formula": "Mn3PtS8", "space_group": "R-3m", "property": "magnetic ground state among collinear orders", "method": {"name": "r²SCAN+rVV10", "program": "dft", "known_error": "On insulators without a U in our tests, it told rightly whether a magnet has a net moment or is an antiferromagnet in 124 of 135, missed measured ordered moments by 0.4 μB on average, and gave an order to 9 of 22 that really have none. Its competing phases and elements may have used one too. Put on one zero, their energies agreed within 0.13 meV per atom in nine of ten, but about one magnetic run in fifty ended in another state."}, "notes": ["The moments are spins alone, and a site's is that within a sphere whose radius is about 0.4 of its atom's shortest bond.", "A label such as S1 counts that element's sites, in the structure's order.", "The values with spin–orbit coupling rest on a further run, with no atom moved and the spins started along c. All the others leave it out.", "Without a U, the gap in r²SCAN+rVV10 of a compound with moments on an open d shell can be several times too narrow."], "caution": "Some of these results are doubtful; see the notes after them.", "values": {"magnetic_order": "antiferromagnetic", "kind_of_order_is_decided_in_this_method": true, "net_moment_μB_per_formula_unit": 0.0, "site_moments_μB": {"Mn": [2.97, -2.97], "S1": [0.13, -0.13, 0.03, -0.03], "S2": [0.1, -0.1, 0.02, -0.02]}, "with_spin_orbit": {"sizes_of_spin_moments_μB": {"Mn": 2.97}}, "without_it_on_the_same_k_points": {"sizes_of_spin_moments_μB": {"Mn": 2.98}}, "list_of_orders": [{"order": "the ground state's order (spins opposed in 1/3 of the Mn–Mn pairs at 3.39 Å, 2/3 at 5.87 Å and 1/3 at 6.05 Å)", "energy_meV_per_magnetic_atom": -4.8}, {"order": "spins opposed in none of the Mn–Mn pairs at 3.39 Å, none at 5.87 Å and all at 6.05 Å", "energy_meV_per_magnetic_atom": -1.6}, {"order": "parallel spins", "energy_meV_per_magnetic_atom": 0}, {"order": "spins opposed in 2/3 of the Mn–Mn pairs at 3.39 Å, 1/3 at 5.87 Å and 1/3 at 6.05 Å", "energy_meV_per_magnetic_atom": 9.4}]}, "structure": {"cell": {"a": 6.764, "c": 17.201}, "sites": [["Mn", "9d", 0.5, 0, 0.5], ["Pt", "3b", 0, 0, 0.5], ["S", "6c", 0, 0, 0.2426], ["S", "18h", 0.1641, 0.8359, 0.0902]], "relaxed_in": "r²SCAN+rVV10", "starting_structure": "a calculated one from the Alexandria database"}, "ground_state": {"method": "r²SCAN+rVV10", "program": "dft", "energy_above_hull_meV_per_atom": 23}, "notes_on_the_results": {"notes": ["By their coarse meshes of k-points, the list's energies can be several meV off.", "The crystal's relaxation began in space group C2/m with 12 atoms in the primitive cell, and ended within 0.03 Å of the higher symmetry of space group R-3m.", "Spins are opposed in 1/3 of the Mn–Mn pairs at 3.38 Å. The spins form (101) layers 2.8 Å apart, two up and two down.", "This is the lowest state found from 12 collinear starts. The list's distances and energies, per Mn, are from rougher runs with fewer k-points, on the structure relaxed from parallel spins. With the two compared states relaxed and with the full k-points, this state lies 6.3 meV per Mn below parallel spins. The list leaves out further states, from +10.4 up.", "By our own fit to the orders' energies, the couplings compete. So a non-collinear order, which this search leaves out, may be lower.", "In its magnetic order, a distortion strains the crystal by up to 0.2% and shifts atoms by up to 0.01 Å, which is averaged out in the structure that is given."]}}